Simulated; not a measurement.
{"formula": "SnIrO4", "space_group": "Cmmm", "property": "band gap", "method": {"name": "HSE06, without phonons or spin–orbit coupling", "program": "dft", "known_error": "In our one test on a magnet of a 4d or 5d metal HSE06's gap was about 2 eV wider than the measured one, and in 44 magnetic insulators of 3d metals it missed by 0.7 eV on average."}, "notes": ["Whether the gap is direct is judged in the zone of the magnetic cell, which is twice as large as the crystal's primitive cell and folds its bands.", "HSE06 with spin–orbit coupling isn't set up here for magnets.", "Spin–orbit coupling, which is left out, may change this gap.", "An atomic sphere holds only a third to three quarters of a 4d or 5d ion's spin.", "The remaining notes are on the crystal's structure and ground state.", "Without a U, r²SCAN can turn an insulating oxide or halide with moments into a metal.", "The magnetic orders were compared without spin–orbit coupling, which is strong on Ir, and can change which is lowest.", "r²SCAN can give a metal moments that are too large, or that the real one lacks, and can choose the wrong order."], "caution": "Some of these results are doubtful; see the notes after them.", "structure": {"cell": {"a": 6.562, "b": 6.565, "c": 3.196}, "sites": [["Sn", "2a", 0, 0, 0], ["Ir", "2c", 0.5, 0, 0.5], ["O", "4h", 0.1966, 0, 0.5], ["O", "4i", 0, 0.3161, 0]], "relaxed_in": "r²SCAN", "starting_structure": "a calculated one from the Open Quantum Materials Database"}, "values": {"band_gap_eV": 1.0, "gap_type": "indirect", "least_direct_gap_eV": 1.08, "band_gap_with_spin_orbit_eV": null, "sizes_of_the_largest_moments_within_atomic_spheres_μB": {"Ir": 0.5}}, "ground_state": {"method": "r²SCAN", "program": "dft", "energy_above_hull_meV_per_atom": 94, "band_gap_eV": 0.0, "band_gap_with_spin_orbit_eV": 0.0, "magnetic_order": "antiferromagnetic"}, "notes_on_the_results": {"notes": ["HSE06's state is the lower of two that were found with the d or f orbitals filled differently, by 15 meV per atom.", "HSE06 can hold up moments and open a false gap in a compound of a 4d or 5d metal that is really a metal, as many ruthenates and molybdates are.", "The structure was relaxed as a metal's, since r²SCAN leaves it no gap.", "The remaining notes are on the crystal's structure and ground state.", "The crystal's relaxation began in space group P2/m with 6 atoms in the primitive cell, and ended within 0.03 Å of the higher symmetry of space group Cmmm.", "Spin–orbit coupling takes the ground state's density of states at the Fermi level from 0.14 to 0.25 per eV per atom."]}, "run_times": {"this_property": ["HSE06 single point with band energies (12 atoms, 120 k-points, bands at 10 k-points, spin-polarised): 6.3 min on 16 vCPUs (AMD EPYC).", "PBEsol+U single point, 3 runs (12 atoms, 30 k-points, spin-polarised): 5 to 8 s each on 4 vCPUs (AMD EPYC), summing to 19 s.", "PBEsol+U search for the lowest filling of the orbitals (12 atoms, 30 k-points, spin-polarised, light settings): 29 s on 4 vCPUs (AMD EPYC).", "PBEsol+U single point, 3 runs (12 atoms, 30 k-points, spin-polarised): 5 to 7 s each on 4 vCPUs (AMD EPYC), summing to 19 s.", "HSE06 single point with band energies, 3 runs (12 atoms, 120 k-points, spin-polarised): from 45 s (bands at 14 k-points) to 66 s (bands at 15 k-points) on 16 vCPUs (AMD EPYC), summing to 2.6 min.", "Together these used 2.5 vCPU-hours."]}}